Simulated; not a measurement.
{"formula": "Pt5AgZn4", "space_group": "P4/mmm", "property": "plasma frequency and Fermi velocity", "method": {"name": "r²SCAN", "program": "The DFT code and BoltzTraP2 26.3.1", "known_error": "In our tests on 28 metals, its plasma frequencies missed the measured ones by 13% in the median and were mostly too high, most of all in the magnets Fe and FeSn, at 1.7 and 2.6 times the measured."}, "notes": ["BoltzTraP2 interpolated the bands from 162 irreducible k-points. The sums over the Fermi surface are at 300 K, without spin–orbit coupling. The plasma frequency is Drude's, unscreened. All electrons are taken to have one mean free path λ, which isn't calculated. Correlations that make electrons heavier are left out."], "structure": {"cell": {"a": 2.86, "c": 17.781}, "sites": [["Pt", "1a", 0, 0, 0], ["Pt", "2g", 0, 0, 0.194], ["Pt", "2g", 0, 0, 0.3852], ["Ag", "1d", 0.5, 0.5, 0.5], ["Zn", "2h", 0.5, 0.5, 0.0973], ["Zn", "2h", 0.5, 0.5, 0.2921]], "relaxed_in": "r²SCAN", "starting_structure": "a calculated one from the Alexandria database"}, "values": {"plasma_frequency_eV": 7.11, "rms_fermi_velocity_1e5_m_per_s": 10.6, "resistivity_times_mean_free_path_1e-16_ohm_m2": 10.8, "lowest_plasma_frequency_eV": 7.06, "highest_plasma_frequency_eV": 7.13, "resistivity_times_mean_free_path_along_best_axis_1e-16_ohm_m2": 10.2, "resistivity_times_mean_free_path_along_worst_axis_1e-16_ohm_m2": 12.2}, "ground_state": {"method": "r²SCAN", "program": "dft", "energy_above_hull_meV_per_atom": 6, "magnetic_order": "none"}, "notes_on_the_results": {"notes": ["The plasma frequency is 7.13 eV in the ab plane and 7.06 along c, with a root mean square of 7.11. On their own k-mesh, these sums have 0.25 states per eV and atom at the Fermi level.", "The resistivity times λ is 10.2 × 10⁻¹⁶ Ω m² in the ab plane and 12.2 along c, with a harmonic mean of 10.8."]}, "run_times": {"this_property": ["r²SCAN single point with band energies (10 atoms, 392 k-points, bands at 70 k-points): 19 s on 4 vCPUs (AMD EPYC).", "r²SCAN single point with band energies, 2 runs (10 atoms, 392 k-points): 9 s (bands at 162 k-points) and 13 s (bands at 320 k-points) on 16 vCPUs (AMD EPYC).", "BoltzTraP2, band interpolation and Boltzmann transport, 2 runs (10 atoms, 13 bands): 23 s (70 irreducible k-points) and 25 s (162 irreducible k-points) on 4 vCPUs (Intel Xeon).", "Together these used 10 vCPU-minutes."]}}